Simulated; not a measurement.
{"series": "A free film of rock salt (Fm-3m) MgO with (110) faces, 10 layers of cations thick, in a 2×2 cell, at its crystal's own lattice, with n × (NH3 taken up) on each face of the cell", "what_changes": "the number n", "about": "These values are gathered from the members' own records, and the series may have further members that aren't given here. A pair of members is compared in the methods that have both. The methods disagree on it if two put it in opposite orders, each by more than any stated margin, and it's otherwise too close to tell if one is within that margin. Signs are counted likewise. A percentage is null where the mean size is within the margin. Agreement between methods doesn't show that they're right.", "quantities": [{"quantity": "the mean surface energy of its two faces, against free NH3 at 0 K, in J/m²", "methods_and_checks": ["Single points, in VASP unless another code is named, on r²SCAN+rVV10 structures that the learned potential PET-MAD searched, at 0 K with static nuclei. One-shot HSE06 is HSE06's energy and levels on r²SCAN+rVV10's orbitals, without self-consistency. r²SCAN+rVV10's adsorption energies of water, with no vibrations, against 10 heats measured on oxides' powders: 39% off on average (our mark is 25%), and 10 are too large in size; the changes between them are 59% off (mark 50%), and 26 of 33 go the right way. This missed our marks. r²SCAN+rVV10's adsorption energies of water and ammonia, with no vibrations, against 6 from thermal desorption off single faces of TiO2 and MgO: 24% off on average (our mark is 25%), and 5 are too large in size; the changes between them are 40% off (mark 50%), and 6 of 6 go the right way. This met our marks. r²SCAN+rVV10's surface energies with water, against 7 measured on powders: 62% off on average (our mark is 25%), and 0 are too large in size; the changes between them are 92% off (mark 50%), and 13 of 17 go the right way. This missed our marks. A search with twice the effort, from another seed, found a lower form, by over 0.02 J/m², in 3 of 34 films with an ending or moved ions that keep their phase. The largest gain was 0.09 J/m², or 8% of their mean surface energy. The records give the forms so found, but a film with no such start may have missed as much."], "members": [{"member": "n = 1", "r²SCAN+rVV10": 2.054, "r²SCAN": 1.907, "PBEsol": 1.793, "LDA": 1.857, "one-shot HSE06": 1.821}, {"member": "n = 2", "r²SCAN+rVV10": 1.396, "r²SCAN": 1.298, "PBEsol": 1.231, "LDA": 1.182, "one-shot HSE06": 1.261}], "agreement": {"margin": 0.02, "all methods": {"on_each_member's_sign": {"agree": 2, "disagree": 0}, "on_each_pair's_order": {"agree": 1, "disagree": 0}}, "r²SCAN against r²SCAN+rVV10": {"on_each_member's_sign": {"agree": 2, "disagree": 0}, "on_each_pair's_order": {"agree": 1, "disagree": 0}, "mean_difference": -0.122, "mean_absolute_difference_as_percent_of_the_mean_size": 7.1, "mean_absolute_difference_in_changes_between_members_as_percent_of_their_mean_size": 7.4}, "PBEsol against r²SCAN+rVV10": {"on_each_member's_sign": {"agree": 2, "disagree": 0}, "on_each_pair's_order": {"agree": 1, "disagree": 0}, "mean_difference": -0.213, "mean_absolute_difference_as_percent_of_the_mean_size": 12.3, "mean_absolute_difference_in_changes_between_members_as_percent_of_their_mean_size": 14.6}, "LDA against r²SCAN+rVV10": {"on_each_member's_sign": {"agree": 2, "disagree": 0}, "on_each_pair's_order": {"agree": 1, "disagree": 0}, "mean_difference": -0.205, "mean_absolute_difference_as_percent_of_the_mean_size": 11.9, "mean_absolute_difference_in_changes_between_members_as_percent_of_their_mean_size": 2.6}, "one-shot HSE06 against r²SCAN+rVV10": {"on_each_member's_sign": {"agree": 2, "disagree": 0}, "on_each_pair's_order": {"agree": 1, "disagree": 0}, "mean_difference": -0.184, "mean_absolute_difference_as_percent_of_the_mean_size": 10.7, "mean_absolute_difference_in_changes_between_members_as_percent_of_their_mean_size": 14.9}}}, {"quantity": "the film's energy over the compound's usual crystal, against free NH3 at 0 K, in meV per cation", "methods_and_checks": ["Single points, in VASP unless another code is named, on r²SCAN+rVV10 structures that the learned potential PET-MAD searched, at 0 K with static nuclei. One-shot HSE06 is HSE06's energy and levels on r²SCAN+rVV10's orbitals, without self-consistency. r²SCAN+rVV10's adsorption energies of water, with no vibrations, against 10 heats measured on oxides' powders: 39% off on average (our mark is 25%), and 10 are too large in size; the changes between them are 59% off (mark 50%), and 26 of 33 go the right way. This missed our marks. r²SCAN+rVV10's adsorption energies of water and ammonia, with no vibrations, against 6 from thermal desorption off single faces of TiO2 and MgO: 24% off on average (our mark is 25%), and 5 are too large in size; the changes between them are 40% off (mark 50%), and 6 of 6 go the right way. This met our marks. r²SCAN+rVV10's surface energies with water, against 7 measured on powders: 62% off on average (our mark is 25%), and 0 are too large in size; the changes between them are 92% off (mark 50%), and 13 of 17 go the right way. This missed our marks. A search with twice the effort, from another seed, found a lower form, by over 0.02 J/m², in 3 of 34 films with an ending or moved ions that keep their phase. The largest gain was 0.09 J/m², or 8% of their mean surface energy. The records give the forms so found, but a film with no such start may have missed as much."], "members": [{"member": "n = 1", "r²SCAN+rVV10": 317.8, "r²SCAN": 295.1, "PBEsol": 277.4, "LDA": 287.3, "one-shot HSE06": 281.8}, {"member": "n = 2", "r²SCAN+rVV10": 216.0, "r²SCAN": 200.9, "PBEsol": 190.4, "LDA": 183.0, "one-shot HSE06": 195.2}], "agreement": {"margin": 3.0, "all methods": {"on_each_member's_sign": {"agree": 2, "disagree": 0}, "on_each_pair's_order": {"agree": 1, "disagree": 0}}, "r²SCAN against r²SCAN+rVV10": {"on_each_member's_sign": {"agree": 2, "disagree": 0}, "on_each_pair's_order": {"agree": 1, "disagree": 0}, "mean_difference": -18.9, "mean_absolute_difference_as_percent_of_the_mean_size": 7.1, "mean_absolute_difference_in_changes_between_members_as_percent_of_their_mean_size": 7.5}, "PBEsol against r²SCAN+rVV10": {"on_each_member's_sign": {"agree": 2, "disagree": 0}, "on_each_pair's_order": {"agree": 1, "disagree": 0}, "mean_difference": -33.0, "mean_absolute_difference_as_percent_of_the_mean_size": 12.4, "mean_absolute_difference_in_changes_between_members_as_percent_of_their_mean_size": 14.5}, "LDA against r²SCAN+rVV10": {"on_each_member's_sign": {"agree": 2, "disagree": 0}, "on_each_pair's_order": {"agree": 1, "disagree": 0}, "mean_difference": -31.8, "mean_absolute_difference_as_percent_of_the_mean_size": 11.9, "mean_absolute_difference_in_changes_between_members_as_percent_of_their_mean_size": 2.5}, "one-shot HSE06 against r²SCAN+rVV10": {"on_each_member's_sign": {"agree": 2, "disagree": 0}, "on_each_pair's_order": {"agree": 1, "disagree": 0}, "mean_difference": -28.4, "mean_absolute_difference_as_percent_of_the_mean_size": 10.6, "mean_absolute_difference_in_changes_between_members_as_percent_of_their_mean_size": 14.9}}}, {"quantity": "the film's gap, in eV", "methods_and_checks": ["Single points, in VASP unless another code is named, on r²SCAN+rVV10 structures that the learned potential PET-MAD searched, at 0 K with static nuclei. One-shot HSE06 is HSE06's energy and levels on r²SCAN+rVV10's orbitals, without self-consistency. The crystals' ionisation energies in HSE06, one-shot or self-consistent, against 9 from photoemission on oxides and GaN: 7% off on average (our mark is 10%), and 3 are too large in size; the changes between them are 71% off (mark 50%), and 24 of 27 go the right way. This missed our marks. A search with twice the effort, from another seed, found a lower form, by over 0.02 J/m², in 3 of 34 films with an ending or moved ions that keep their phase. The largest gain was 0.09 J/m², or 8% of their mean surface energy. The records give the forms so found, but a film with no such start may have missed as much. With hydrogen on the faces, the levels depend on which of several nearly tied arrangements is lowest. In 33 of our first 94 watered films with several forms, those within 0.1 eV of each other differed by over 0.5 eV in the vacuum's step, and by up to 1.9 eV, or 30% of an ionisation energy. One-shot gaps are wider than self-consistent ones by 10% in TiO2, 32% in CeO2, and within 5% of them in our other compounds that had both."], "members": [{"member": "n = 1", "r²SCAN+rVV10": 3.06, "one-shot HSE06": 4.02}, {"member": "n = 2", "r²SCAN+rVV10": 3.89, "one-shot HSE06": 4.86}], "agreement": {"margin": 0.05, "one-shot HSE06 against r²SCAN+rVV10": {"on_each_member's_sign": {"agree": 2, "disagree": 0}, "on_each_pair's_order": {"agree": 1, "disagree": 0}, "mean_difference": 0.965, "mean_absolute_difference_as_percent_of_the_mean_size": 27.8, "mean_absolute_difference_in_changes_between_members_as_percent_of_their_mean_size": 1.2}}}, {"quantity": "the crystal's ionisation energy through the film's faces, as their mean, in eV", "methods_and_checks": ["Single points, in VASP unless another code is named, on r²SCAN+rVV10 structures that the learned potential PET-MAD searched, at 0 K with static nuclei. One-shot HSE06 is HSE06's energy and levels on r²SCAN+rVV10's orbitals, without self-consistency. The crystals' ionisation energies in HSE06, one-shot or self-consistent, against 9 from photoemission on oxides and GaN: 7% off on average (our mark is 10%), and 3 are too large in size; the changes between them are 71% off (mark 50%), and 24 of 27 go the right way. This missed our marks. A search with twice the effort, from another seed, found a lower form, by over 0.02 J/m², in 3 of 34 films with an ending or moved ions that keep their phase. The largest gain was 0.09 J/m², or 8% of their mean surface energy. The records give the forms so found, but a film with no such start may have missed as much. With hydrogen on the faces, the levels depend on which of several nearly tied arrangements is lowest. In 33 of our first 94 watered films with several forms, those within 0.1 eV of each other differed by over 0.5 eV in the vacuum's step, and by up to 1.9 eV, or 30% of an ionisation energy. One-shot gaps are wider than self-consistent ones by 10% in TiO2, 32% in CeO2, and within 5% of them in our other compounds that had both."], "members": [{"member": "n = 1", "r²SCAN+rVV10": 5.76, "one-shot HSE06": 6.54}, {"member": "n = 2", "r²SCAN+rVV10": 5.77, "one-shot HSE06": 6.55}], "agreement": {"margin": 0.05, "one-shot HSE06 against r²SCAN+rVV10": {"on_each_member's_sign": {"agree": 2, "disagree": 0}, "on_each_pair's_order": {"agree": 0, "disagree": 0, "too_close_to_tell": 1}, "mean_difference": 0.78, "mean_absolute_difference_as_percent_of_the_mean_size": 13.5, "mean_absolute_difference_in_changes_between_members_as_percent_of_their_mean_size": null}}}, {"quantity": "the energy of the change from the bare film, against free NH3 at 0 K, in eV for each (NH3 taken up)", "methods_and_checks": ["Single points, in VASP unless another code is named, on r²SCAN+rVV10 structures that the learned potential PET-MAD searched, at 0 K with static nuclei. One-shot HSE06 is HSE06's energy and levels on r²SCAN+rVV10's orbitals, without self-consistency. r²SCAN+rVV10's adsorption energies of water, with no vibrations, against 10 heats measured on oxides' powders: 39% off on average (our mark is 25%), and 10 are too large in size; the changes between them are 59% off (mark 50%), and 26 of 33 go the right way. This missed our marks. r²SCAN+rVV10's adsorption energies of water and ammonia, with no vibrations, against 6 from thermal desorption off single faces of TiO2 and MgO: 24% off on average (our mark is 25%), and 5 are too large in size; the changes between them are 40% off (mark 50%), and 6 of 6 go the right way. This met our marks. r²SCAN+rVV10's surface energies with water, against 7 measured on powders: 62% off on average (our mark is 25%), and 0 are too large in size; the changes between them are 92% off (mark 50%), and 13 of 17 go the right way. This missed our marks. A search with twice the effort, from another seed, found a lower form, by over 0.02 J/m², in 3 of 34 films with an ending or moved ions that keep their phase. The largest gain was 0.09 J/m², or 8% of their mean surface energy. The records give the forms so found, but a film with no such start may have missed as much."], "members": [{"member": "n = 1", "r²SCAN+rVV10": -2.011, "r²SCAN": -1.891, "PBEsol": -1.771, "LDA": -2.146, "one-shot HSE06": -1.823}, {"member": "n = 2", "r²SCAN+rVV10": -2.024, "r²SCAN": -1.888, "PBEsol": -1.755, "LDA": -2.117, "one-shot HSE06": -1.778}], "agreement": {"margin": 0.03, "all methods": {"on_each_member's_sign": {"agree": 2, "disagree": 0}, "on_each_pair's_order": {"agree": 0, "disagree": 0, "too_close_to_tell": 1}}, "r²SCAN against r²SCAN+rVV10": {"on_each_member's_sign": {"agree": 2, "disagree": 0}, "on_each_pair's_order": {"agree": 0, "disagree": 0, "too_close_to_tell": 1}, "mean_difference": 0.128, "mean_absolute_difference_as_percent_of_the_mean_size": 6.3, "mean_absolute_difference_in_changes_between_members_as_percent_of_their_mean_size": null}, "PBEsol against r²SCAN+rVV10": {"on_each_member's_sign": {"agree": 2, "disagree": 0}, "on_each_pair's_order": {"agree": 0, "disagree": 0, "too_close_to_tell": 1}, "mean_difference": 0.255, "mean_absolute_difference_as_percent_of_the_mean_size": 12.6, "mean_absolute_difference_in_changes_between_members_as_percent_of_their_mean_size": null}, "LDA against r²SCAN+rVV10": {"on_each_member's_sign": {"agree": 2, "disagree": 0}, "on_each_pair's_order": {"agree": 0, "disagree": 0, "too_close_to_tell": 1}, "mean_difference": -0.114, "mean_absolute_difference_as_percent_of_the_mean_size": 5.7, "mean_absolute_difference_in_changes_between_members_as_percent_of_their_mean_size": null}, "one-shot HSE06 against r²SCAN+rVV10": {"on_each_member's_sign": {"agree": 2, "disagree": 0}, "on_each_pair's_order": {"agree": 0, "disagree": 0, "too_close_to_tell": 1}, "mean_difference": 0.217, "mean_absolute_difference_as_percent_of_the_mean_size": 10.8, "mean_absolute_difference_in_changes_between_members_as_percent_of_their_mean_size": null}}}, {"quantity": "the mean surface stress, in N/m", "methods_and_checks": ["Single points, in VASP unless another code is named, on r²SCAN+rVV10 structures that the learned potential PET-MAD searched, at 0 K with static nuclei. One-shot HSE06 is HSE06's energy and levels on r²SCAN+rVV10's orbitals, without self-consistency. It hasn't been checked against measurements. A search with twice the effort, from another seed, found a lower form, by over 0.02 J/m², in 3 of 34 films with an ending or moved ions that keep their phase. The largest gain was 0.09 J/m², or 8% of their mean surface energy. The records give the forms so found, but a film with no such start may have missed as much."], "members": [{"member": "n = 1", "r²SCAN+rVV10": -0.69}, {"member": "n = 2", "r²SCAN+rVV10": -1.16}]}]}